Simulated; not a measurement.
{"formula": "ZnCrTiS4", "space_group": "Imma", "property": "infrared spectrum", "method": {"name": "r²SCAN+U (U = 1 eV on Cr and 1.4 eV on Ti), from the harmonic vibrations at Γ and the Born charges, with those charges from Berry phases, and with the electronic permittivity in HSE06", "program": "dft", "known_error": "In our tests of r²SCAN on 200 measured infrared and Raman lines of 41 crystals, half of the frequencies were within 1.6% and nine in ten within 7%, soft ones worst, but no intensity was compared with a measurement; none of those tests was on a magnet or was in r²SCAN+U."}, "notes": ["By symmetry, the optical modes are 5Ag + 2B1g + 4B2g + 4B3g, seen in Raman spectra alone; 8B1u + 6B2u + 6B3u, seen in infrared spectra alone; and 4Au, seen in neither.", "Only a few kinds of bond are examined in naming a mode's motion, so it may also stretch others.", "The magnetic order has less symmetry than the atoms, and the modes are averaged over its domains, so any splitting that it causes is left out.", "The lines are at their harmonic, transverse frequencies. Stability away from Γ wasn't calculated. Intensities are areas, averaged over directions and for a mole of the formula as it's written. A relative one has the largest as 100, and is null where symmetry forbids the line. Brackets give the direction of the field that is absorbed. Only the main shares of the kinetic energy are given.", "The remaining notes are on the crystal's structure and ground state.", "r²SCAN can choose the wrong magnetic order, or give one to a crystal that really has none."], "caution": "Some of these results are doubtful; see the notes after them.", "values": {"infrared_active_lines": 20, "strongest_line_cm-1": 293, "its_intensity_km_per_mol": 557, "total_intensity_km_per_mol": 2619, "highest_polar_longitudinal_frequency_cm-1": 409, "lines": [{"frequency_cm-1": 111, "symmetry": "B3u (∥ a)", "relative_intensity": 2, "raman_active": false, "kinetic_energy": "Zn 47%, Ti 28%, S 25%"}, {"frequency_cm-1": 119, "symmetry": "B2u (∥ b)", "relative_intensity": 6, "raman_active": false, "kinetic_energy": "Zn 43%, S 29%, Cr 27%"}, {"frequency_cm-1": 122, "symmetry": "B1u (∥ c)", "relative_intensity": 2, "raman_active": false, "kinetic_energy": "Zn 49%, S 24%, Ti 15%"}, {"frequency_cm-1": 124, "symmetry": "B2g", "relative_intensity": null, "raman_active": true, "kinetic_energy": "Zn 88%"}, {"frequency_cm-1": 129, "symmetry": "B3g", "relative_intensity": null, "raman_active": true, "kinetic_energy": "Zn 88%"}, {"frequency_cm-1": 131, "symmetry": "Ag", "relative_intensity": null, "raman_active": true, "kinetic_energy": "Zn 88%"}, {"frequency_cm-1": 133, "symmetry": "Au", "relative_intensity": null, "raman_active": false, "kinetic_energy": "Ti 43%, S 39%, Cr 18%"}, {"frequency_cm-1": 133, "symmetry": "B2u (∥ b)", "relative_intensity": 0, "raman_active": false, "kinetic_energy": "S 43%, Cr 42%"}, {"frequency_cm-1": 135, "symmetry": "B3u (∥ a)", "relative_intensity": 0, "raman_active": false, "kinetic_energy": "Ti 47%, S 39%"}, {"frequency_cm-1": 176, "symmetry": "Au", "relative_intensity": null, "raman_active": false, "kinetic_energy": "Cr 43%, Ti 31%, S 26%"}, {"frequency_cm-1": 188, "symmetry": "B1u (∥ c)", "relative_intensity": 3, "raman_active": false, "kinetic_energy": "Ti 47%, Cr 31%, S 22%"}, {"frequency_cm-1": 226, "symmetry": "B1g", "relative_intensity": null, "raman_active": true, "kinetic_energy": "S 100%"}, {"frequency_cm-1": 229, "symmetry": "B2g", "relative_intensity": null, "raman_active": true, "kinetic_energy": "S 99%"}, {"frequency_cm-1": 233, "symmetry": "B3g", "relative_intensity": null, "raman_active": true, "kinetic_energy": "S 99%", "motion": "stretches Cr–S"}, {"frequency_cm-1": 235, "symmetry": "B3u (∥ a)", "relative_intensity": 7, "raman_active": false, "kinetic_energy": "Zn 29%, S 24%, Cr 24%", "motion": "stretches Zn–S"}, {"frequency_cm-1": 242, "symmetry": "B1g", "relative_intensity": null, "raman_active": true, "kinetic_energy": "S 100%"}, {"frequency_cm-1": 245, "symmetry": "Ag", "relative_intensity": null, "raman_active": true, "kinetic_energy": "S 100%"}, {"frequency_cm-1": 246, "symmetry": "B2u (∥ b)", "relative_intensity": 0, "raman_active": false, "kinetic_energy": "Zn 32%, Ti 31%, S 21%", "motion": "stretches Zn–S"}, {"frequency_cm-1": 250, "symmetry": "B1u (∥ c)", "relative_intensity": 6, "raman_active": false, "kinetic_energy": "Cr 27%, Zn 27%, S 25%", "motion": "stretches Zn–S"}, {"frequency_cm-1": 267, "symmetry": "B3u (∥ a)", "relative_intensity": 61, "raman_active": false, "kinetic_energy": "S 53%, Ti 42%"}, {"frequency_cm-1": 274, "symmetry": "B1u (∥ c)", "relative_intensity": 28, "raman_active": false, "kinetic_energy": "Ti 51%, S 27%, Cr 22%"}, {"frequency_cm-1": 277, "symmetry": "B3g", "relative_intensity": null, "raman_active": true, "kinetic_energy": "S 98%"}, {"frequency_cm-1": 279, "symmetry": "Ag", "relative_intensity": null, "raman_active": true, "kinetic_energy": "S 95%"}, {"frequency_cm-1": 284, "symmetry": "B2g", "relative_intensity": null, "raman_active": true, "kinetic_energy": "S 95%"}, {"frequency_cm-1": 285, "symmetry": "Au", "relative_intensity": null, "raman_active": false, "kinetic_energy": "S 56%, Cr 35%", "motion": "stretches Cr–S"}, {"frequency_cm-1": 287, "symmetry": "B2u (∥ b)", "relative_intensity": 0, "raman_active": false, "kinetic_energy": "S 57%, Cr 35%", "motion": "stretches Cr–S"}, {"frequency_cm-1": 293, "symmetry": "B3u (∥ a)", "relative_intensity": 100, "raman_active": false, "kinetic_energy": "S 53%, Ti 29%, Cr 18%"}, {"frequency_cm-1": 296, "symmetry": "B1u (∥ c)", "relative_intensity": 1, "raman_active": false, "kinetic_energy": "S 78%", "motion": "stretches Cr–S"}, {"frequency_cm-1": 301, "symmetry": "Au", "relative_intensity": null, "raman_active": false, "kinetic_energy": "S 79%, Ti 17%"}, {"frequency_cm-1": 308, "symmetry": "B2u (∥ b)", "relative_intensity": 92, "raman_active": false, "kinetic_energy": "Cr 54%, S 44%", "motion": "stretches Cr–S"}, {"frequency_cm-1": 309, "symmetry": "B1u (∥ c)", "relative_intensity": 79, "raman_active": false, "kinetic_energy": "Cr 55%, S 40%", "motion": "stretches Cr–S"}, {"frequency_cm-1": 338, "symmetry": "B2g", "relative_intensity": null, "raman_active": true, "kinetic_energy": "S 94%", "motion": "stretches Zn–S"}, {"frequency_cm-1": 341, "symmetry": "Ag", "relative_intensity": null, "raman_active": true, "kinetic_energy": "S 94%", "motion": "stretches Zn–S"}, {"frequency_cm-1": 346, "symmetry": "B3g", "relative_intensity": null, "raman_active": true, "kinetic_energy": "S 91%", "motion": "stretches Zn–S"}, {"frequency_cm-1": 369, "symmetry": "B3u (∥ a)", "relative_intensity": 18, "raman_active": false, "kinetic_energy": "S 63%, Cr 21%", "motion": "stretches Cr–S and Zn–S"}, {"frequency_cm-1": 371, "symmetry": "B1u (∥ c)", "relative_intensity": 20, "raman_active": false, "kinetic_energy": "S 71%", "motion": "stretches Cr–S and Zn–S"}, {"frequency_cm-1": 383, "symmetry": "Ag", "relative_intensity": null, "raman_active": true, "kinetic_energy": "S 100%", "motion": "stretches Zn–S"}, {"frequency_cm-1": 386, "symmetry": "B2u (∥ b)", "relative_intensity": 39, "raman_active": false, "kinetic_energy": "S 63%, Ti 28%", "motion": "stretches Zn–S"}, {"frequency_cm-1": 390, "symmetry": "B1u (∥ c)", "relative_intensity": 5, "raman_active": false, "kinetic_energy": "S 70%, Ti 23%", "motion": "stretches Zn–S"}]}, "structure": {"cell": {"a": 7.081, "b": 7.216, "c": 10.08}, "sites": [["Zn", "4e", 0, 0.25, 0.6279], ["Cr", "4a", 0, 0, 0], ["Ti", "4c", 0.25, 0.25, 0.25], ["S", "8h", 0, 0.012, 0.2405], ["S", "8i", 0.2301, 0.25, 0.0049]], "relaxed_in": "r²SCAN", "starting_structure": "a calculated one from the Alexandria database"}, "ground_state": {"method": "r²SCAN", "program": "dft", "energy_above_hull_meV_per_atom": 35, "magnetic_order": "antiferromagnetic", "kind_of_order_is_decided_in_this_method": false}, "notes_on_the_results": {"notes": ["In r²SCAN the gap is under 0.3 eV, so the crystal was relaxed again in r²SCAN+U, with a U of 1 eV on Cr and 1.4 eV on Ti. These results are for that crystal, and the structure that is given is the one from which it began. The new cell is 1.4% larger, and its gap on the k-mesh is 1.01 eV. In our tests HSE06's electronic permittivity was 5% below the measured one in MnO, and 7 to 25% below PBEsol+U's in four oxides.", "The second strongest line, at 308 cm⁻¹, is 92% as strong as the strongest, so a small error could make them change places.", "The Born charges, as means over directions and each element's atoms, are 2.23 for Zn, 2.24 for Cr, 3.21 for Ti and −1.92 for S. A line's dipole needn't follow from the mean Born charges, since their principal values run from 1.70 to 3.21 for Cr and from 2.17 to 5.01 for Ti.", "The remaining notes are on the crystal's structure and ground state.", "The magnetic order is undecided, since the lowest states are too close to rank with confidence.", "In its magnetic order, a distortion strains the crystal by up to 0.3% and shifts atoms by up to 0.04 Å, which is averaged out in the structure that is given.", "Calculated moments can open a gap as narrow as this crystal's in one that is really a metal, as r²SCAN's do in TaSe₂, though a real gap may also be wider."]}, "run_times": {"this_property": ["r²SCAN+U single point, 3 runs (28 atoms, spin-polarised): from 11 s (24 k-points) to 55 s (75 k-points) on 16 vCPUs (AMD EPYC), summing to 78 s.", "r²SCAN+U search for the lowest filling of the orbitals (28 atoms, 4 k-points, spin-polarised, light settings): 4.2 min on 4 vCPUs (Intel Xeon).", "r²SCAN+U relaxation (28 atoms, 32 k-points, spin-polarised, 5 steps): 31 s on 16 vCPUs (AMD EPYC).", "r²SCAN+U single point with band energies, 3 runs (28 atoms, 75 k-points, spin-polarised): from 27 s (bands at 15 k-points) to 45 s (bands at 55 k-points) on 16 vCPUs (AMD EPYC), summing to 1.8 min.", "r²SCAN+U finite-difference Γ-point phonons with their ground state (28 atoms, 63 k-points, spin-polarised): 38 min on 16 vCPUs (AMD EPYC).", "r²SCAN+U single point with Berry-phase polarisation, 51 runs (28 atoms, 6×6×6 k-mesh, spin-polarised): 84 s to 15 min each on 16 vCPUs, summing to 3.4 h.", "HSE06 single point (28 atoms, 18 k-points, spin-polarised): 24 min on 16 vCPUs (AMD EPYC).", "HSE06 DFPT permittivity and Born charges with their ground state (28 atoms, 18 k-points, further k-points of its own for the field's response, spin-polarised): 2.1 h on 32 vCPUs (Intel Xeon).", "Together these used 139 vCPU-hours."]}}